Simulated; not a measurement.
{"formula": "Y3Pd2Ga9", "space_group": "Immm", "property": "plasma frequency and Fermi velocity", "method": {"name": "r²SCAN", "program": "The DFT code and BoltzTraP2 26.3.1", "known_error": "In our tests on 28 metals, its plasma frequencies missed the measured ones by 13% in the median and were mostly too high, most of all in the magnets Fe and FeSn, at 1.7 and 2.6 times the measured."}, "notes": ["BoltzTraP2 interpolated the bands from 1031 irreducible k-points. The sums over the Fermi surface are at 300 K, without spin–orbit coupling. The plasma frequency is Drude's, unscreened. All electrons are taken to have one mean free path λ, which isn't calculated. Correlations that make electrons heavier are left out."], "values": {"plasma_frequency_eV": 2.83, "rms_fermi_velocity_1e5_m_per_s": 5.46, "resistivity_times_mean_free_path_1e-16_ohm_m2": 36.8, "lowest_plasma_frequency_eV": 2.63, "highest_plasma_frequency_eV": 3.12, "resistivity_times_mean_free_path_along_best_axis_1e-16_ohm_m2": 30.3, "resistivity_times_mean_free_path_along_worst_axis_1e-16_ohm_m2": 45.9}, "structure": {"cell": {"a": 4.244, "b": 9.478, "c": 12.505}, "sites": [["Y", "2a", 0, 0, 0], ["Y", "4i", 0, 0, 0.3038], ["Pd", "4h", 0, 0.1922, 0.5], ["Ga", "2d", 0.5, 0, 0.5], ["Ga", "8l", 0, 0.2806, 0.1373], ["Ga", "8l", 0, 0.3674, 0.3425]], "relaxed_in": "r²SCAN", "starting_structure": "a calculated one, made by putting other elements into a structure from the Materials Project or the Crystallography Open Database and relaxing it with the learned potential PET-OMat"}, "ground_state": {"method": "r²SCAN", "program": "dft", "energy_above_hull_meV_per_atom": 0, "magnetic_order": "none"}, "notes_on_the_results": {"notes": ["The plasma frequency is 3.12 eV along a, 2.70 along c and 2.63 along b, with a root mean square of 2.83. On their own k-mesh, these sums have 0.18 states per eV and atom at the Fermi level.", "The resistivity times λ is 30.3 × 10⁻¹⁶ Ω m² along a, 37.5 along b and 45.9 along c, with a harmonic mean of 36.8."]}, "run_times": {"this_property": ["r²SCAN single point with band energies, 7 runs (14 atoms, 288 k-points): from 13 s (bands at 54 k-points) to 50 s (bands at 1,031 k-points) on 16 vCPUs (AMD EPYC), summing to 3.7 min.", "BoltzTraP2, band interpolation and Boltzmann transport, 4 runs (14 atoms, 6 bands): from 3 s (54 irreducible k-points) to 7 s (1,031 irreducible k-points) on 4 vCPUs (AMD EPYC), summing to 18 s.", "Together these used 61 vCPU-minutes."]}}